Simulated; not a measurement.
{"formula": "InGa2Te3", "space_group": "C2/m", "property": "point defect", "of": {"defect": "interstitial H"}, "method": {"name": "HSE06 supercell at one k-point, with the atoms held where r²SCAN+rVV10 left them after a search in PBEsol, and corrected for its size", "program": "VASP 6.6.1, with our DFT code for the band gap and the permittivities, and pydefect 0.10.1 for the correction", "known_error": "Hydrogen's levels were 0.09 eV from measured ones on average in eight semiconductors."}, "notes": ["Charges from +1 to −1 were calculated, in a supercell of 48 atoms whose images lie 10.9 Å apart. There, at one mean-value k-point, away from Γ, VASP relaxed 14 defect structures with PBEsol, and then, with r²SCAN+rVV10, the best at each charge that the defect held. A relaxation stops, often at its first step in the second functional, once it is predicted to gain under 4 meV more in the first or 8 meV in the second, and that gain is counted. One that runs out of steps may have up to 50 meV left. The size correction (after Kumagai and Oba) uses a static permittivity of 8.2 to 12.7 by axis.", "Only its likeliest places were calculated, so a lower one may have been missed. Only the nearest neighbours are listed, so longer bonds may be left out.", "The remaining notes are on the crystal's structure and ground state.", "The gap in r²SCAN+rVV10 is typically 20 to 30% too narrow, by our tests."], "values": {"host_band_gap_eV": 1.61, "stable_charges": [1, -1], "transition_levels": [{"charges": "+1/-1", "above_valence_band_eV": 1.06, "below_conduction_band_eV": 0.56}]}, "structure": {"cell": {"a": 17.896, "b": 4.152, "c": 10.808, "beta": 105.94}, "sites": [["In", "4i", 0.1398, 0, 0.4216], ["Ga", "4i", 0.243, 0, 0.2928], ["Ga", "4i", 0.4387, 0, 0.9159], ["Te", "4i", 0.1509, 0, 0.0534], ["Te", "4i", 0.1604, 0, 0.6903], ["Te", "4i", 0.4665, 0, 0.6842]], "relaxed_in": "r²SCAN+rVV10", "starting_structure": "a calculated one, made by putting other elements into a structure from the Materials Project or the Crystallography Open Database and relaxing it with the learned potential PET-OMat"}, "ground_state": {"method": "r²SCAN+rVV10", "program": "our DFT code", "energy_above_hull_meV_per_atom": 18, "magnetic_order": "none"}, "notes_on_the_results": {"notes": ["VASP then ran HSE06 on three of the defect's structures and on the perfect cell, with the atoms held. Those are the states that were stable in r²SCAN or might become so, and the hybrid hasn't tested any other charge. The valence-band top is the perfect cell's highest level, moved by r²SCAN's step from its k-point to the true top, and the gap of 1.6 eV is HSE06's by our DFT code. These values leave out spin–orbit coupling, which narrows the ground state's gap by 0.06 eV.", "As the Fermi level rises through the gap, the defect's charge goes from +1 to −1. (+1/−1) lies 1.06 eV above the valence-band top and 0.56 eV below the conduction-band bottom. It takes more than one electron at once (negative U), and there the charge 0 lies 0.53 eV higher by a hydrogen-like estimate.", "Counting from the valence-band top, the study from r²SCAN+rVV10's energies, in the same gap, has (+1/−1) at 0.92 eV.", "At a charge of +1, it has 2 Ga at 1.65 Å. At a charge of −1, it has 1 Ga at 1.91 Å and 2 In at 2.15 Å."]}, "run_times": {"this_property": ["Our DFT code, r²SCAN single point, 2 runs (12 atoms): 10 s (24 k-points) and 35 s (120 k-points) on 4 vCPUs (Intel Xeon).", "Our DFT code, r²SCAN single point with band energies, 4 runs (12 atoms, 24 k-points): from 15 s (bands at 12 k-points) to 30 s (bands at 41 k-points) on 4 vCPUs (Intel Xeon), summing to 86 s.", "Our DFT code, HSE06 single point with band energies (12 atoms, 60 k-points, bands at 6 k-points): 4.6 min on 32 vCPUs (Intel Xeon).", "Our DFT code, r²SCAN single point with band energies (12 atoms, 60 k-points, bands at 4 k-points): 15 s on 4 vCPUs (Intel Xeon 6975P-C).", "Our DFT code, r²SCAN DFPT Γ-point phonons, permittivity and Born charges with their ground state (12 atoms, 60 k-points, further k-points of its own for the field's response): 2.4 min on 16 vCPUs (AMD EPYC).", "pydefect, finite-size charge corrections, 16 runs: 2 s each on 4 vCPUs, summing to 32 s.", "Its runs, timed or not, include those on the perfect crystal, and the semilocal search for the defect's structures."]}}